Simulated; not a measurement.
{"material": "GaN with Dy on 25% of the cation sites, stress-free", "series": ["GaN with 12 X on cation sites, in a cell of 48 formula units, stress-free: the element X changes", "GaN with n Dy on cation sites, in a cell of 48 formula units, stress-free: the number n changes"], "method": "Plane-wave PAW DFT in our DFT code, with static nuclei, in a neutral periodic cell of 48 formula units, Ga36Dy12N48. Structures were searched with the learned potential PET-MAD, which also proposed the steps, and relaxed on r²SCAN+rVV10's forces at the k-point (¼, ¼, ¼). Values in r²SCAN, PBEsol and LDA are each relaxed again in that functional, on its own lattice, and HSE06's are single points on the r²SCAN+rVV10 structures. Energies, gaps and charges are taken on four k-points that include Γ, after a search for lower electronic states, which also tries spin in the main method, and in the others if the gap is narrow. A gap is between the last filled and the first empty level there, a defect's included. The smooth cutoff is centred at 570 eV, or 510 eV in HSE06. The cell's size and c/a are free, and it keeps its hexagonal shape. The cations are in one fixed quasi-random arrangement. The 4f shell of Dy is held in the core. Coordinations are Hoppe's effective ones, with their weighted bond lengths. The dopants' and vacancies' sites aren't searched again in the reversed state, so it can differ in energy. Uniform reversal is a climbing elastic band on which the columns of atoms along c are held in step. The atoms are otherwise free. A barrier is its top over the starting state. That top wasn't tested for a second unstable direction, so a lower way may lie beside it. The polarisation is half the charge that a reversal moves along c, by Berry phases. Those phases, and the images' and the reversed state's energies, are at (¼, ¼, ¼). The steepest slope is the field along c at which the band's own path would run downhill throughout. Nothing is relaxed in a field, so it only estimates the intrinsic coercive field. Real films switch by nuclei and moving walls, at lower fields. The free path holds no atoms, and its barrier depends on the cell's size. It was searched with PET-MAD, on which its way between the saddles rests. The other methods have only the saddle that is highest in the main one.", "known_errors": ["The checks against measurements give mean differences, for r²SCAN+rVV10 unless another method is named. Our marks were set beforehand. A value's is in brackets, and changes between compositions or stresses have to be within 50% of their size, with 80% going the right way.", "The polarisation, against the remanent one of AlScN, AlBN, AlYN, AlGdN, GaScN and ZnMgO films: 7% off on 15 values (mark 10%); the changes are 37% off; 6 of 6 go the right way. This met our marks.", "The steepest slope of a uniform reversal's energy against its polarisation, in stress-free cells, against alloy films' coercive fields: 4.0 times as large on 9 values (mark 50%). This missed our marks. In clamped AlScN it's 6 times. Films switch by nuclei and moving walls.", "That slope's relative changes, against those of coercive fields: the changes are 39% off; 12 of 14 go the right way. This met our marks.", "Barriers have no measured values. Other dopants weren't checked, nor the effects of vacancies.", "VASP's r²SCAN+rVV10 differs by 1% on 6 barriers (of 228 meV per formula unit on average).", "In undoped crystals, on 24 barriers (of 409 meV per formula unit on average), the differences from the RPA are 3% for r²SCAN+rVV10, 4% for r²SCAN, 8% for PBEsol, 4% for LDA and 2% for HSE06.", "The free path is searched twice, the second time harder, and the lower sound one is kept. ", "Our DFT code warns that the Berry phases' mesh is coarse, but 2×2×4 k-points changed 7 polarisations by 0.2% at most.", "Another quasi-random arrangement of the dopants changed 12 uniform barriers by 4% on average, and 19 meV per formula unit at most."], "starting_state": {"r²SCAN+rVV10": {"a_A": 3.339, "c_A": 5.281, "c_over_a": 1.582, "mean_u": 0.3852, "least_and_most_buckling_of_a_column_A": [0.29, 0.73], "volume_per_cation_site_A3": 25.49, "by_element": {"Ga": {"coordination": 4.0, "bond_A": 1.965, "bader_charge_e": 1.63}, "Dy": {"coordination": 4.0, "bond_A": 2.231, "bader_charge_e": 1.9}, "N": {"coordination": 3.7, "bond_A": 1.998, "bader_charge_e": -1.7}}}, "gap_eV": {"r²SCAN+rVV10": 2.21, "HSE06": 3.04}}, "uniform_reversal": {"by the layered hexagonal structure": {"motion": "Each buckled layer flattens, and buckles the other way.", "barrier_meV_per_formula_unit": {"r²SCAN+rVV10": 321.5, "r²SCAN": 327.8, "PBEsol": 293.7, "LDA": 304.1, "HSE06": 326.1}, "polarisation_uC_per_cm2": {"r²SCAN+rVV10": 114.2, "r²SCAN": 113.9, "PBEsol": 114.1, "LDA": 116.3}, "steepest_slope_as_a_field_there_and_back_MV_per_cm": {"r²SCAN+rVV10": [28.6, 26.8], "r²SCAN": [28.3, 26.3], "PBEsol": [26.5, 25.0], "LDA": [27.8, 26.3]}, "reversed_state's_energy_meV_per_formula_unit": {"r²SCAN+rVV10": 9.4, "r²SCAN": 9.3, "PBEsol": 8.4, "LDA": 8.9}, "r²SCAN+rVV10": {"anions'_mean_travel_against_the_cations_A": 1.211, "effective_charge_of_an_anion_over_that_travel_e": -3.0, "images": {"charge_switched_uC_per_cm2": [0.0, 5.7, 14.3, 28.8, 51.3, 80.5, 114.0, 145.5, 174.5, 197.9, 213.4, 222.6, 228.5], "energy_meV_per_formula_unit": [0.0, 11.9, 50.2, 114.2, 200.8, 285.0, 321.1, 289.5, 210.2, 123.6, 59.1, 21.2, 9.4], "largest_force_left_eV_per_A": 0.03}}, "top": {"r²SCAN+rVV10": {"a_A": 3.477, "c_A": 4.785, "c_over_a": 1.376, "mean_u": 0.4999, "least_and_most_buckling_of_a_column_A": [-0.01, 0.02], "volume_per_cation_site_A3": 25.05, "by_element": {"Ga": {"coordination": 3.5, "bond_A": 1.972, "bader_charge_e": 1.64}, "Dy": {"coordination": 4.6, "bond_A": 2.258, "bader_charge_e": 1.9}, "N": {"coordination": 3.5, "bond_A": 2.016, "bader_charge_e": -1.71}}}, "gap_eV": {"r²SCAN+rVV10": 1.43, "HSE06": 2.17}}}}, "lowest_free_path_found": {"search": "PET-MAD relaxed 10 paths, towards 1 reversed state. The one that was kept, by its r²SCAN+rVV10 top, began as the route by the layered hexagonal structure, taken by single columns. It has 17 high summits in PET-MAD, of which r²SCAN+rVV10 refined 1.", "barrier_meV_per_formula_unit": {"r²SCAN+rVV10": 92.3, "r²SCAN": 85.2, "PBEsol": 85.6, "LDA": 92.9, "HSE06": 79.6}, "r²SCAN+rVV10": {"barrier_eV_per_cell": 4.43, "barrier_over_the_lowest_uniform_one": 0.29, "columns_at_the_top": {"under a fifth of the way": 8, "on their way": 1, "over four fifths of the way": 15}}, "top": {"r²SCAN+rVV10": {"a_A": 3.353, "c_A": 5.377, "c_over_a": 1.604, "mean_u": 0.5372, "least_and_most_buckling_of_a_column_A": [-0.76, 0.75], "volume_per_cation_site_A3": 26.17, "by_element": {"Ga": {"coordination": 3.9, "bond_A": 1.957, "bader_charge_e": 1.63}, "Dy": {"coordination": 4.1, "bond_A": 2.247, "bader_charge_e": 1.92}, "N": {"coordination": 3.6, "bond_A": 1.992, "bader_charge_e": -1.7}}}, "gap_eV": {"r²SCAN+rVV10": 1.84, "HSE06": 2.63}}}, "changes": {"from": "GaN, stress-free", "the barrier to uniform reversal by the layered hexagonal structure, in meV per formula unit": {"r²SCAN+rVV10": -168.7, "r²SCAN": -167.6, "PBEsol": -174.4, "LDA": -182.9, "HSE06": -163.6, "methods_agree_on_the_sign": "yes"}, "the barrier on the lowest free path found, in meV per formula unit": {"r²SCAN+rVV10": -33.9, "r²SCAN": -34.8, "PBEsol": -32.9, "LDA": -33.7, "HSE06": -36.8, "methods_agree_on_the_sign": "yes"}, "the polarisation that reverses by the layered hexagonal structure, in μC/cm²": {"r²SCAN+rVV10": -20.0, "r²SCAN": -19.6, "PBEsol": -19.6, "LDA": -20.3, "methods_agree_on_the_sign": "yes"}}, "r²SCAN+rVV10_structure_at_the_top_by_the_layered_hexagonal_structure": {"cell_A": [[10.43, 0.0, 0.0], [0.0, 12.044, 0.0], [0.0, 0.0, 9.569]], "fractional_positions": {"Ga": "0.9932 0.0092 0.9682; 0.1515 0.2557 0.9721; 0.9985 0.1622 0.2292; 0.1624 0.4126 0.2155; 0.9945 0.0015 0.4743; 0.1510 0.2513 0.4695; 0.9889 0.1703 0.7138; 0.1482 0.4178 0.7235; 0.9955 0.4984 0.9691; 0.0044 0.6721 0.2345; 0.1551 0.9228 0.2228; 0.9940 0.5003 0.4714; 0.1578 0.7537 0.4723; 0.9917 0.6667 0.7080; 0.1543 0.9205 0.7197; 0.3247 0.1742 0.2225; 0.4991 0.4075 0.2274; 0.5084 0.2460 0.4718; 0.3316 0.4948 0.9696; 0.5073 0.7386 0.9610; 0.5053 0.9231 0.2243; 0.5096 0.7514 0.4802; 0.5094 0.9127 0.7181; 0.8402 0.2523 0.9697; 0.6732 0.1576 0.2323; 0.6739 0.9972 0.4751; 0.8322 0.2462 0.4735; 0.6774 0.1621 0.7160; 0.8400 0.4183 0.7169; 0.6733 0.5051 0.9692; 0.8354 0.7464 0.9680; 0.8434 0.9191 0.2347; 0.6744 0.4988 0.4721; 0.8387 0.7528 0.4728; 0.6837 0.6719 0.7137; 0.8403 0.9169 0.7082", "Dy": "0.1468 0.7522 0.9696; 0.3310 0.9998 0.9749; 0.5086 0.2535 0.9856; 0.3332 0.9972 0.4686; 0.3213 0.1755 0.7192; 0.5147 0.4187 0.7192; 0.3338 0.6668 0.2202; 0.3237 0.4861 0.4669; 0.3314 0.6710 0.7186; 0.6798 0.9898 0.9695; 0.8381 0.4116 0.2240; 0.6724 0.6720 0.2261", "N": "0.9982 0.0050 0.2241; 0.1564 0.2481 0.2207; 0.9973 0.1618 0.4751; 0.1377 0.4066 0.4613; 0.9960 0.0072 0.7186; 0.1352 0.2623 0.7220; 0.9943 0.1705 0.9684; 0.1599 0.4197 0.9782; 0.0170 0.5142 0.2217; 0.1548 0.7634 0.2214; 0.0013 0.6630 0.4764; 0.1453 0.9118 0.4676; 0.9962 0.5049 0.7186; 0.1442 0.7602 0.7195; 0.9753 0.6524 0.9663; 0.1454 0.9313 0.9744; 0.3335 0.0057 0.2230; 0.5014 0.2415 0.2310; 0.3276 0.1879 0.4701; 0.5210 0.4076 0.4731; 0.3298 0.9856 0.7188; 0.5203 0.2371 0.7231; 0.3126 0.1837 0.9722; 0.5049 0.4342 0.9706; 0.3330 0.4759 0.2203; 0.5009 0.7703 0.2298; 0.3300 0.6790 0.4717; 0.5205 0.9109 0.4825; 0.3131 0.4853 0.7180; 0.5242 0.7514 0.7112; 0.3430 0.6581 0.9689; 0.5018 0.8928 0.9599; 0.6721 0.9954 0.2281; 0.8353 0.2309 0.2417; 0.6671 0.1596 0.4672; 0.8336 0.4168 0.4753; 0.6765 0.9993 0.7168; 0.8301 0.2531 0.7015; 0.6928 0.1701 0.9799; 0.8359 0.4129 0.9659; 0.6503 0.4902 0.2164; 0.8550 0.7617 0.2423; 0.6718 0.6623 0.4739; 0.8356 0.9191 0.4737; 0.6940 0.5142 0.7255; 0.8385 0.7562 0.6990; 0.6743 0.6681 0.9669; 0.8578 0.9008 0.9692"}}, "run_times": ["one route's r²SCAN+rVV10 relaxations and elastic bands in our DFT code, with starts and steps from PET-MAD (96 atoms): 779 s on 8 vCPUs (AMD EPYC).", "a search for paths with PET-MAD, and its r²SCAN+rVV10 saddles in our DFT code, 2 runs (96 atoms): 2,508 to 6,101 s each on 16 vCPUs (AMD EPYC, Intel Xeon).", "r²SCAN+rVV10 single points in our DFT code, with a search for lower electronic states and Bader charges (96 atoms): 3,503 s on 8 vCPUs (Intel Xeon).", "the phases, bands and saddle relaxed again in r²SCAN, in our DFT code, with steps from PET-MAD (96 atoms): 1,045 s on 8 vCPUs (Intel Xeon).", "r²SCAN single points in our DFT code, with a search for lower electronic states (96 atoms): 670 s on 8 vCPUs (Intel Xeon).", "the phases, bands and saddle relaxed again in PBEsol, in our DFT code, with steps from PET-MAD (96 atoms): 483 s on 8 vCPUs (AMD EPYC).", "PBEsol single points in our DFT code, with a search for lower electronic states (96 atoms): 375 s on 8 vCPUs (Intel Xeon).", "the phases, bands and saddle relaxed again in LDA, in our DFT code, with steps from PET-MAD (96 atoms): 727 s on 8 vCPUs (Intel Xeon).", "LDA single points in our DFT code, with a search for lower electronic states (96 atoms): 240 s on 8 vCPUs (AMD EPYC).", "HSE06 single points in our DFT code, with a search for lower electronic states (96 atoms): 3,985 s on 16 vCPUs (Intel Xeon 6975P-C).", "r²SCAN+rVV10 single points in our DFT code, with a search for lower electronic states and Berry phases (96 atoms): 773 s on 8 vCPUs (Intel Xeon).", "r²SCAN single points in our DFT code, with a search for lower electronic states and Berry phases (96 atoms): 680 s on 8 vCPUs (Intel Xeon).", "PBEsol single points in our DFT code, with a search for lower electronic states and Berry phases (96 atoms): 494 s on 8 vCPUs (Intel Xeon).", "LDA single points in our DFT code, with a search for lower electronic states and Berry phases (96 atoms): 489 s on 8 vCPUs (Intel Xeon)."]}